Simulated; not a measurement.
{"formula": "ZnRe2O8", "space_group": "P-3m1", "property": "lattice thermal conductivity", "of": {"temperature_K": 300}, "method": {"name": "harmonic phonons by finite displacements in r²SCAN+rVV10", "program": "Our DFT code for the forces and phonopy 4.13 for the interpolation, with our own scripts for the force constants and sums", "known_error": "In our tests of r²SCAN, 11 of 136 crystals with a measured structure had an imaginary mode, and in 7 crystals whose lowest mode was at 20i to 73i cm⁻¹, VASP's lay within 9 cm⁻¹ of it."}, "notes": ["The values leave out spin–orbit coupling.", "The remaining notes are on the crystal's structure and ground state.", "The gap in r²SCAN+rVV10 is typically 20 to 30% too narrow, by our tests."], "caution": "Some of these results are doubtful; see the notes after them.", "values": {"conductivity_W_per_m_K": null}, "structure": {"cell": {"a": 5.714, "c": 6.002}, "sites": [["Zn", "1a", 0, 0, 0], ["Re", "2d", "1/3", "2/3", 0.2905], ["O", "2d", "1/3", "2/3", 0.5757], ["O", "6i", 0.1682, 0.8318, 0.1962]], "relaxed_in": "r²SCAN+rVV10", "starting_structure": "a calculated one from the Materials Project"}, "ground_state": {"method": "r²SCAN+rVV10", "program": "our DFT code", "energy_above_hull_meV_per_atom": 0, "magnetic_order": "none"}, "notes_on_the_results": {"notes": ["No conductivity was calculated, since the Boltzmann equation needs every phonon to be real.", "There are imaginary modes at 4 of the 4 wavevectors that were calculated. The lowest calculated mode is 36i cm⁻¹ at Γ. It has 77% of its kinetic energy on O and 23% on Re. O moves furthest. So the crystal would distort at 0 K, unless zero-point motion prevents it. Heat can make such a structure stable, which harmonic phonons can't show.", "The remaining notes are on the crystal's structure and ground state.", "The crystal's relaxation began in space group P-3 with 11 atoms in the primitive cell, and ended within 0.03 Å of the higher symmetry of space group P-3m1."]}, "run_times": {"this_property": ["Our DFT code, r²SCAN+rVV10 single point, 13 runs (11 atoms, 4×4×4 k-mesh): 8 to 13 s each on 4 vCPUs (AMD EPYC), summing to 2.6 min.", "Our DFT code, r²SCAN+rVV10 single point, 28 runs (22 atoms, 32 k-points): 6 to 11 s each on 16 vCPUs (AMD EPYC), summing to 4.2 min.", "Our DFT code, r²SCAN DFPT permittivity and Born charges with their ground state (11 atoms, 4×4×4 k-mesh, further k-points of its own for the field's response): 9 s on 16 vCPUs (AMD EPYC).", "phonopy, phonon spectrum and thermal properties from given force constants (11 atoms): 3 s on 4 vCPUs (AMD EPYC).", "phonopy, phonon density of states from given force constants (11 atoms): 3 s on 4 vCPUs (AMD EPYC).", "Together these used 80 vCPU-minutes."]}}